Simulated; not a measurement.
{"formula": "ZrTiGa", "space_group": "P6_3/mmc", "property": "electric field gradients and quadrupole couplings", "method": {"name": "r²SCAN", "program": "dft", "known_error": "In our tests on 74 crystals, none a known magnet or with a U, 83 quadrupole couplings lay typically 10% from the measured ones, but small ones can be far off, and in four salts with nearly degenerate d orbitals Fe's Mössbauer splittings were mostly 1.6 to 3 times too large."}, "notes": ["The gradients are for atoms at rest. Vzz is the tensor's principal value of largest size. A coupling is the size of eQVzz/h, for the isotope's tabulated quadrupole moment Q (Stone, IAEA, INDC(NDS)-0833, 2021).", "The gradients are those of the magnetic state, whose order, uneven filling of the orbitals or slight distortion can give a site a gradient or an asymmetry that the structure's symmetry forbids. Where it makes a site's atoms differ, the largest is given. An NQR line leaves out the hyperfine field of that order, which would split it."], "caution": "Some of these results are doubtful; see the notes after them.", "structure": {"cell": {"a": 4.632, "c": 5.795}, "sites": [["Zr", "2a", 0, 0, 0], ["Ti", "2c", "1/3", "2/3", 0.25], ["Ga", "2d", "1/3", "2/3", 0.75]], "relaxed_in": "r²SCAN", "starting_structure": "a calculated one from the Alexandria database"}, "values": {"sites": {"Zr": {"Vzz_1e21_V_per_m2": 2.72, "asymmetry": 0.0, "isotope": "91Zr", "quadrupole_coupling_size_MHz": 11.6, "highest_NQR_line_MHz": 3.47}, "Ti": {"Vzz_1e21_V_per_m2": 4.78, "asymmetry": 0.0, "isotope": "49Ti", "quadrupole_coupling_size_MHz": 28.6, "highest_NQR_line_MHz": 6.12}, "Ga": {"Vzz_1e21_V_per_m2": 3.93, "asymmetry": 0.0, "Vzz_axis": "along c (towards a neighbouring Ti)", "isotope": "69Ga", "quadrupole_coupling_size_MHz": 16.3, "highest_NQR_line_MHz": 8.13}}}, "ground_state": {"method": "r²SCAN", "program": "dft", "energy_above_hull_meV_per_atom": 70, "magnetic_order": "antiferromagnetic", "kind_of_order_is_decided_in_this_method": false}, "notes_on_the_results": {"notes": ["By Löwdin's projections, Ga's p orbital along the axis of Vzz holds 0.88 electrons, and the two across it 0.94 each on average. These counts move charge from anions to cations, so they compare only between sites with like neighbours, and to about 0.03 electron. In our tests an imbalance of under 0.2 electron followed the gradient poorly.", "At Zr and Ti, a coarser mesh of k-points may change the gradient by up to a quarter, or by 0.04 × 10²¹ V/m² where it is small.", "The remaining notes are on the crystal's structure and ground state.", "The crystal lies 70 meV per atom above another structure of this formula, one from Alexandria in space group P4/nmm.", "The magnetic order is undecided, since the lowest states are too close to rank with confidence. DFT often gives a metal weak moments that the real one lacks, so this one's may not be real."]}, "run_times": {"this_property": ["r²SCAN single point with electric field gradients, 2 runs (6 atoms, spin-polarised): 52 s (2,156 k-points) and 93 s (4,200 k-points) on 16 vCPUs (Intel Xeon).", "r²SCAN single point (6 atoms, 1,089 k-points, spin-polarised): 2.8 min on 4 vCPUs (Intel Xeon).", "Together these used 50 vCPU-minutes."]}}